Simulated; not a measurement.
{"formula": "Pd2HfAl", "space_group": "Fm-3m", "property": "the elastic constants, and the bulk, shear and Young's moduli, in HSE06+D3", "method": {"name": "small strains in HSE06, starting from the crystal as relaxed in HSE06+D3", "program": "dft", "run_in": "HSE06+D3", "as_run": ["The DFT code strained the relaxed crystal in HSE06+D3. Its stresses are corrected for a coarse k-mesh by runs of r²SCAN+rVV10. r²SCAN+rVV10 has next to no gap there, so a second coarse mesh checks that correction."], "in_general": "The crystal is relaxed in HSE06, with D3 dispersion if its ground state is in HSE06+D3 or has layers, chains or molecules, and strained slightly along each independent direction, in its magnetic order. Each cell's atoms are relaxed on a coarse k-mesh, and r²SCAN's change of stress on a fine one corrects for that, except in magnetic, correlated or nearly gapless insulators. The moduli are Hill's means at 0 K. The DFT code relaxes the crystal and each strained cell's atoms, and gives the stresses. Our own scripts combine them and fit the constants.", "caveats": ["Those differ slightly, which adds to the error of any difference between the runs, and can by itself fail a check."]}, "notes": ["The DFT code strained the relaxed crystal in HSE06+D3. Its stresses are corrected for a coarse k-mesh by runs of r²SCAN+rVV10. r²SCAN+rVV10 has next to no gap there, so a second coarse mesh checks that correction."], "caution": "Some of these results are doubtful; see the notes after them.", "values": {"bulk_modulus_in_HSE06+D3_in_GPa": 185, "shear_modulus_in_HSE06+D3_in_GPa": 25, "Young's_modulus_in_HSE06+D3_in_GPa": 71}, "structure": {"cell": {"a": 6.3}, "sites": [["Pd", "8c", 0.25, 0.25, 0.25], ["Hf", "4a", 0, 0, 0], ["Al", "4b", 0.5, 0.5, 0.5]], "relaxed_in": "HSE06+D3", "starting_structure": "a calculated one from the Materials Project"}, "notes_on_the_results": {"notes": ["Elastic constants in GPa (atoms relaxed under strains of about 2%): C₁₁ = 215, C₁₂ = 171, C₄₄ = 27.0.", "A polycrystal, by Hill's mean: bulk modulus 185 GPa, shear modulus 24.8 GPa, Young's modulus 71.3 GPa, Poisson's ratio 0.44.", "A strain moves atoms by up to 0.07 Å, so a constant may depend on the strain's size.", "With 512 k-points on the coarse mesh in place of 343, the bulk and shear moduli are 185 and 25.9 GPa, and single strains' stiffnesses move by up to 10%.", "Held at HSE06+D3's lattice and not its own, and with its atoms relaxed, r²SCAN+rVV10 gives a bulk modulus of 201 GPa and a shear modulus of 28.9 GPa."], "on_the_method": {"caveats": ["With 512 k-points on the coarse mesh in place of 343, the bulk and shear moduli are 185 and 25.9 GPa, and single strains' stiffnesses move by up to 10%."]}}, "run_times": {"this_calculation": ["r²SCAN+rVV10 relaxation in a fixed cell for the elastic constants, 3 runs (4 atoms, 17×17×17 k-mesh): from 11 s (1 step) to 59 s (4 steps) on 16 vCPUs (AMD EPYC), summing to 1.9 min.", "HSE06+D3 relaxation in a fixed cell for the elastic constants, 2 runs (4 atoms, 7×7×7 k-mesh, 4 steps): 74 s to 1.9 min each on 16 vCPUs (AMD EPYC).", "r²SCAN+rVV10 single point for the elastic constants, 4 runs (4 atoms): from 5 s (7×7×7 k-mesh) to 6 s (8×8×8 k-mesh) on 4 vCPUs (Intel Xeon), summing to 22 s.", "r²SCAN+rVV10 single point for the elastic constants, 2 runs (4 atoms, 17×17×17 k-mesh): 7 to 15 s each on 16 vCPUs.", "HSE06+D3 single point for the elastic constants, 2 runs (4 atoms, 8×8×8 k-mesh): 54 to 55 s each on 16 vCPUs (AMD EPYC).", "Together these used 1.9 vCPU-hours."]}}